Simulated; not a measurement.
{"formula": "Ba6Ge2N", "space_group": "P2_1/c", "property": "magnetic ground state among collinear orders", "method": {"name": "r²SCAN", "program": "dft", "known_error": "On insulators without a U in our tests, it told rightly whether a magnet has a net moment or is an antiferromagnet in 124 of 135, missed measured ordered moments by 0.4 μB on average, and gave an order to 9 of 22 that really have none. Its competing phases and elements may have used any of our builds. Put on one zero, their energies agreed within 0.13 meV per atom in nine of ten, but about one magnetic run in fifty ended in another state."}, "notes": ["The moments are spins alone, and a site's is that within a sphere whose radius is about 0.4 of its atom's shortest bond.", "A label such as Ba1 counts that element's sites, in the structure's order."], "caution": "Some of these results are doubtful; see the notes after them.", "values": {"magnetic_order": "antiferromagnetic", "kind_of_order_is_decided_in_this_method": true, "net_moment_μB_per_formula_unit": 0.0, "site_moments_μB": {"Ba1": [0.02, -0.02], "Ba2": [0.02, -0.02], "Ba3": [0.02, -0.02], "Ge": [0.01, -0.01], "N": [0.02, -0.02]}, "list_of_orders": [{"order": "the ground state's order (spins opposed in half of the Ba2–N pairs at 2.71 Å, none of the Ba3–N pairs at 2.71 Å, half of the Ba2–Ba3 pairs at 3.78 Å, all of the Ba1–Ba2 pairs at 3.86 Å, none at 3.88 Å, all of the Ba2–Ba2 pairs at 5.41 Å, none of the Ba3–Ba3 pairs at 5.43 Å and all of the Ba1–Ba1 pairs at 5.54 Å)", "energy_meV_per_magnetic_atom": -1.5}, {"order": "spins opposed in half of the Ba2–N pairs at 2.71 Å, none of the Ba3–N pairs at 2.71 Å, all of the Ba3–Ge pairs at 3.41 Å, half of the Ba2–Ba3 pairs at 3.78 Å, none of the Ba1–Ba2 pairs at 3.86 Å, all at 3.88 Å, all of the Ba2–Ba2 pairs at 5.41 Å, none of the Ba3–Ba3 pairs at 5.43 Å and all of the Ba1–Ba1 pairs at 5.54 Å", "energy_meV_per_magnetic_atom": -1.4}, {"order": "spins opposed in all of the Ba3–Ge pairs at 3.41 Å, half of the Ba2–Ba3 pairs at 3.78 Å, none of the Ba1–Ba2 pairs at 3.86 Å, all at 3.88 Å, all of the Ba2–Ba2 pairs at 5.41 Å, all of the Ba3–Ba3 pairs at 5.43 Å and all of the Ba1–Ba1 pairs at 5.54 Å", "energy_meV_per_magnetic_atom": -1.3}, {"order": "parallel spins", "energy_meV_per_magnetic_atom": 0}]}, "structure": {"cell": {"a": 7.669, "b": 8.044, "c": 13.432, "beta": 124.77}, "sites": [["Ba", "4e", 0.1335, 0.2107, 0.451], ["Ba", "4e", 0.2355, 0.6828, 0.4485], ["Ba", "4e", 0.3304, 0.0269, 0.2363], ["Ge", "4e", 0.2282, 0.0635, 0.748], ["N", "2a", 0, 0, 0]], "relaxed_in": "r²SCAN", "starting_structure": "a calculated one from the Alexandria database"}, "ground_state": {"method": "r²SCAN", "program": "dft", "energy_above_hull_meV_per_atom": 0}, "notes_on_the_results": {"notes": ["By their coarse meshes of k-points, the list's energies can be several meV off.", "Spins are opposed in half of the Ba2–N pairs at 2.71 Å and in none of the Ba3–N pairs at 2.71 Å. Each spin is spread over several atoms or lies between them. The spin density's absolute value adds up to 0.97 μB per formula unit, and the moments within atomic spheres, without their signs, to 0.15. The state that counts as parallel spins has a net moment of 1.00 μB per formula unit.", "This is the lowest state found from 27 collinear starts. The list's distances and energies, per Ba or N atom, are from rougher runs with fewer k-points, on the structure relaxed from parallel spins. With the full k-points, and relaxed only where that promised a gain, this state lies 0.5 meV per Ba or N atom below parallel spins. Relaxing this order promised next to no gain, so its structure is the one to which the parallel start relaxed. Most of the moment lies outside the spheres of the atoms that count as magnetic, so these energies aren't couplings between those atoms' spins. The list leaves out the starts that lost their opposed spins, or that were compared only on other k-points, and some higher states. On the structure relaxed from parallel spins, this order lies 0.5 meV per Ba or N atom below them with the full k-points, and 0.4 below them with a finer mesh."]}}